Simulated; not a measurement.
{"material": "amorphous SiO₂/largely crystalline HfO₂ with an oxide layer of 75% Gd and 25% In", "family": "dipole layers between amorphous silica and largely crystalline hafnia", "design": {"dopant": "Gd", "codopant": "In", "share": 25}, "added_cations_1e14_per_cm2": {"Gd": 5.44, "In": 1.81}, "method": "Learned potentials made this structure. NEP89 quenched the two films, and PET-MAD relaxed them, and then, with every mass set to 25 u, melted the middle of the stack at 5000 K, held it at 3200 K for 4.5 ps, cooled it to 1400 K in 9 ps and then to 100 K, and relaxed it. r²SCAN in VASP at 420 eV (PAW, Γ point, dipole correction) then relaxed it for up to 12 steps, towards 0.12 eV/Å. Atoms tagged 0 stayed where the potentials put them, and those tagged 2 moved as one body. A threshold shift is the vacuum step of a blank, which is the same stack with a layer of HfO₂, less this stack's. The learned potential is poor for open 4f shells, so it melted Y in place of Gd, and only the DFT relaxation tells the two apart. There Gd is trivalent, with its 4f electrons held in the core, so their levels are left out of the gap. Our DFT code has no PAW file of Eu, Gd or Yb with 4f in the core, so VASP calculated these cells. The undoped ones are our DFT code's.", "check_against_measurements": "This method missed its check: for six elements, differences between mean shifts were 0.32 V off, where 0.25 was allowed and predicting no change gives 0.44. That supports a large change's direction, and not its size. The other quantities are unchecked. Measured with Gd alone, in other stacks: about −0.35 V from a cap of unknown dose, though +0.11 V without the gate's silicon overlayer (Caraveo-Frescas et al., Applied Physics Letters, 2012). No measured shift was compared for In.", "limits": "There is no silicon channel, gate metal or fixed charge, and the layer was put at the interface by hand. The potentials have no explicit long-range electrostatics. PET-MAD's energies favour large dipoles more than r²SCAN's do, so it probably exaggerates differences between layers. The slab's free faces can set its gap. The melt's height is fixed by an assumed volume for each oxide, which the added thickness mostly repeats.", "note": "This is one small glass. Its step scatters from glass to glass by 0.6 to 1.2 V, depending on the layer, so only the mean of many is a prediction. A state's shares are of its weight inside VASP's PAW spheres, and another division would give other shares.", "zero_of_the_shifts": "The blank only adds HfO₂ to HfO₂, which should shift nothing, yet its vacuum step lies 0.26 ± 0.05 V from that of the stack with no layer, for an unknown cause. So the zero of these shifts is unsure by about that much, and those from the blank were mostly more negative than the measured ones.", "threshold_shift_of_all_cells_V": {"mean": -0.324, "standard_error": 0.075, "cells": 127, "mean_from_the_stack_with_no_layer": -0.064}, "r2SCAN": {"vacuum_step_hafnia_less_silica_eV": -1.417, "slab_gap_eV": 3.385, "highest_filled_state_shares": {"O": 0.94, "Si": 0.01, "Hf": 0.02, "In": 0.0, "Gd": 0.03}, "lowest_empty_state_shares": {"O": 0.4, "Si": 0.01, "Hf": 0.05, "In": 0.47, "Gd": 0.07}, "threshold_shift_V": -0.223, "largest_force_left_eV_per_angstrom": 0.415, "dopants": {"Gd": {"effective_coordination_number": 4.72, "oxygen_bond_angstrom": 2.251, "share_of_its_oxygens_on_Si": 0.43, "share_of_its_oxygens_on_Hf": 0.57}, "In": {"effective_coordination_number": 3.47, "oxygen_bond_angstrom": 2.056, "share_of_its_oxygens_on_Si": 0.38, "share_of_its_oxygens_on_Hf": 0.62}}, "Si_O_Si_bridges": 42, "oxygens_on_one_Si": 12, "O_O_bonds": 0}, "HSE06_on_that_structure": {"slab_gap_eV": 4.444}, "structure_from_the_learned_potentials": {"cell_angstrom": [10.5, 10.5, 29.0], "elements": "O O Si O Si O Si O O O O Si O Si O O Si O O O O O O Si O O O O Si O O O Si Si Si O O Si O O Si O Si O O Si Si O O Si O Si Si O Si Si O O O O O O O O O O O Si O O Si Si O O Hf Hf O O O Hf Hf O O O O Hf Hf O Hf O Hf Hf O O O O O O O Hf Hf O O O O O O O O O Hf Hf O O O Hf Hf O O Hf O Hf O O O O Hf O Hf Hf O Hf Hf O O O O O Hf O Hf O O O O O O In Gd Gd In O Gd O Gd O Gd Gd O O O O O O", "tags": "00001100111011010101000000110000100001011011001110101111010001100100101011122122111212212221211121221111211112211212122221222111222112221212122111111111111111111111", "positions_angstrom": [[2.664, 7.051, 7.424], [5.564, 3.476, 7.896], [6.219, 0.589, 6.926], [2.446, 10.055, 8.836], [2.26, 2.598, 13.536], [9.37, 9.29, 12.236], [6.163, 3.412, 6.395], [1.375, 8.033, 5.391], [7.571, 1.988, 15.01], [6.645, 6.448, 10.001], [0.406, 7.245, 12.247], [8.824, 4.387, 7.213], [4.635, 6.304, 12.08], [6.006, 2.767, 11.012], [7.292, 1.156, 8.038], [2.215, 3.58, 12.222], [5.41, 6.345, 5.902], [4.056, 7.127, 9.752], [6.736, 7.254, 5.592], [0.236, 10.255, 10.128], [0.376, 8.959, 7.643], [8.032, 5.595, 7.893], [9.531, 3.603, 8.453], [0.558, 3.048, 8.475], [3.46, 4.846, 8.474], [6.916, 9.828, 6.191], [5.891, 1.086, 10.743], [4.719, 3.476, 10.311], [0.179, 8.973, 6.044], [4.008, 6.889, 5.208], [3.392, 2.081, 8.496], [5.607, 4.732, 5.578], [0.881, 3.972, 11.314], [7.649, 8.38, 6.383], [3.836, 6.4, 8.351], [9.908, 4.815, 6.073], [5.872, 1.86, 5.929], [10.062, 8.289, 13.28], [5.21, 6.528, 7.5], [1.202, 7.905, 9.861], [9.569, 0.064, 11.209], [7.77, 8.082, 7.994], [5.338, 7.111, 10.78], [9.263, 6.84, 9.957], [9.162, 8.438, 5.746], [3.307, 0.58, 7.873], [7.899, 6.774, 8.996], [3.464, 8.988, 12.978], [9.671, 1.342, 12.108], [0.934, 4.253, 5.967], [4.684, 0.303, 14.617], [4.21, 3.451, 8.759], [7.266, 1.214, 9.679], [7.395, 2.795, 10.121], [1.032, 9.327, 9.081], [7.569, 7.999, 15.007], [0.987, 2.714, 5.346], [3.653, 2.936, 14.281], [1.383, 4.032, 7.496], [1.86, 5.415, 5.334], [4.829, 0.07, 7.622], [1.0, 2.976, 10.014], [8.242, 0.095, 10.254], [2.594, 0.757, 6.418], [7.766, 3.491, 6.414], [6.139, 3.267, 12.506], [0.278, 0.039, 5.538], [2.464, 6.873, 5.804], [5.779, 8.574, 11.155], [0.528, 1.597, 7.727], [0.252, 6.837, 10.601], [1.073, 1.298, 6.197], [5.012, 3.444, 20.18], [7.829, 2.934, 19.721], [8.049, 5.281, 19.772], [2.579, 8.81, 23.372], [1.109, 8.813, 21.978], [2.929, 8.617, 15.898], [9.08, 8.821, 21.771], [2.581, 1.808, 23.371], [9.483, 8.783, 19.506], [9.443, 1.774, 17.71], [6.613, 1.539, 17.424], [1.434, 0.062, 23.792], [2.521, 1.011, 16.128], [2.58, 5.306, 23.369], [10.497, 3.56, 22.256], [2.56, 4.415, 19.428], [7.834, 5.312, 23.356], [3.878, 7.059, 23.742], [5.243, 7.061, 22.266], [6.134, 1.864, 19.309], [3.877, 0.059, 23.747], [6.17, 8.221, 14.202], [2.401, 5.778, 14.279], [0.094, 6.883, 19.932], [9.08, 1.811, 21.774], [7.97, 9.401, 15.696], [1.112, 5.309, 21.973], [5.241, 0.06, 22.268], [4.538, 5.406, 19.34], [9.196, 5.068, 18.228], [5.466, 0.135, 20.14], [10.317, 0.038, 20.204], [3.826, 8.814, 21.786], [5.694, 4.181, 15.544], [9.415, 4.597, 15.188], [7.901, 9.98, 19.149], [10.475, 3.701, 20.123], [6.355, 8.812, 21.972], [5.244, 3.56, 22.265], [2.808, 10.198, 14.551], [3.963, 6.089, 17.658], [6.358, 1.809, 21.979], [1.096, 3.872, 17.09], [10.499, 7.061, 22.254], [6.277, 8.804, 19.513], [9.13, 7.064, 23.724], [6.687, 0.058, 23.79], [7.832, 8.812, 23.357], [9.083, 5.313, 21.771], [0.827, 4.972, 15.423], [1.433, 3.561, 23.792], [9.129, 0.063, 23.734], [3.83, 1.807, 21.785], [1.35, 1.755, 18.814], [0.869, 1.896, 16.733], [10.268, 9.12, 17.747], [7.835, 1.81, 23.362], [10.495, 0.063, 22.259], [3.878, 3.556, 23.741], [8.257, 0.75, 16.338], [9.685, 1.897, 19.644], [6.358, 5.312, 21.971], [6.688, 3.564, 23.787], [1.436, 7.058, 23.787], [5.189, 7.091, 20.171], [9.128, 3.562, 23.727], [0.691, 5.264, 18.788], [3.829, 5.307, 21.785], [2.959, 2.482, 19.719], [1.111, 1.812, 21.977], [6.689, 7.062, 23.785], [10.068, 1.077, 15.409], [5.519, 8.804, 17.785], [0.863, 6.338, 16.97], [7.878, 7.336, 19.664], [2.697, 7.133, 12.793], [4.817, 7.526, 16.353], [5.544, 9.8, 12.787], [0.985, 8.315, 16.423], [8.882, 7.533, 14.097], [4.844, 4.559, 13.61], [2.09, 1.045, 13.225], [9.352, 2.621, 13.766], [7.167, 6.805, 16.041], [7.59, 4.729, 16.484], [4.854, 2.037, 16.022], [6.452, 5.052, 18.604], [10.129, 4.053, 12.265], [1.085, 3.056, 14.612], [4.207, 2.064, 18.289], [0.728, 8.77, 14.312], [1.107, 5.466, 10.617]]}, "structure_after_r2SCAN": {"cell_angstrom": [10.5, 10.5, 29.0], "elements": "O O Si O Si O Si O O O O Si O Si O O Si O O O O O O Si O O O O Si O O O Si Si Si O O Si O O Si O Si O O Si Si O O Si O Si Si O Si Si O O O O O O O O O O O Si O O Si Si O O Hf Hf O O O Hf Hf O O O O Hf Hf O Hf O Hf Hf O O O O O O O Hf Hf O O O O O O O O O Hf Hf O O O Hf Hf O O Hf O Hf O O O O Hf O Hf Hf O Hf Hf O O O O O Hf O Hf O O O O O O In Gd Gd In O Gd O Gd O Gd Gd O O O O O O", "tags": "00001100111011010101000000110000100001011011001110101111010001100100101011122122111212212221211121221111211112211212122221222111222112221212122111111111111111111111", "positions_angstrom": [[2.664, 7.051, 7.424], [5.564, 3.476, 7.896], [6.219, 0.589, 6.926], [2.446, 10.055, 8.836], [2.351, 2.83, 13.36], [9.334, 9.308, 12.129], [6.163, 3.412, 6.395], [1.375, 8.033, 5.391], [7.45, 1.562, 14.757], [6.676, 6.449, 9.99], [0.463, 7.264, 12.109], [8.824, 4.387, 7.213], [4.821, 6.572, 12.083], [6.092, 2.888, 10.958], [7.292, 1.156, 8.038], [2.308, 3.835, 12.072], [5.41, 6.345, 5.902], [4.076, 7.138, 9.744], [6.736, 7.254, 5.592], [0.227, 10.27, 10.077], [0.376, 8.959, 7.643], [8.032, 5.595, 7.893], [9.531, 3.603, 8.453], [0.558, 3.048, 8.475], [3.46, 4.846, 8.474], [6.916, 9.828, 6.191], [5.938, 1.207, 10.698], [4.756, 3.536, 10.307], [0.179, 8.973, 6.044], [4.008, 6.889, 5.208], [3.392, 2.081, 8.496], [5.607, 4.732, 5.578], [0.921, 4.051, 11.199], [7.649, 8.38, 6.383], [3.836, 6.4, 8.351], [9.908, 4.815, 6.073], [5.872, 1.86, 5.929], [10.203, 8.368, 13.09], [5.21, 6.528, 7.5], [1.257, 7.928, 9.808], [9.561, 0.092, 11.134], [7.77, 8.082, 7.994], [5.417, 7.257, 10.695], [9.278, 6.909, 9.9], [9.162, 8.438, 5.746], [3.307, 0.58, 7.873], [7.912, 6.784, 8.982], [3.641, 9.25, 12.605], [9.646, 1.392, 11.994], [0.934, 4.253, 5.967], [4.788, 0.449, 14.281], [4.21, 3.451, 8.759], [7.297, 1.279, 9.645], [7.461, 2.868, 10.041], [1.042, 9.338, 9.059], [7.907, 8.154, 14.918], [0.987, 2.714, 5.346], [3.767, 3.074, 14.102], [1.383, 4.032, 7.496], [1.86, 5.415, 5.334], [4.829, 0.07, 7.622], [1.03, 2.939, 9.996], [8.218, 0.123, 10.221], [2.594, 0.757, 6.418], [7.766, 3.491, 6.414], [6.332, 3.393, 12.439], [0.278, 0.039, 5.538], [2.464, 6.873, 5.804], [5.904, 8.744, 10.864], [0.528, 1.597, 7.727], [0.278, 6.856, 10.494], [1.073, 1.298, 6.197], [5.276, 4.088, 19.804], [8.16, 3.592, 19.38], [8.318, 5.973, 19.469], [2.941, 9.454, 22.961], [1.471, 9.457, 21.567], [3.102, 8.784, 15.371], [9.442, 9.465, 21.36], [2.943, 2.452, 22.96], [9.857, 9.373, 19.118], [9.679, 2.236, 17.401], [7.055, 2.279, 17.199], [1.796, 0.705, 23.381], [2.482, 1.036, 15.82], [2.942, 5.95, 22.958], [10.859, 4.203, 21.845], [2.864, 4.994, 19.013], [8.196, 5.955, 22.945], [4.24, 7.703, 23.33], [5.605, 7.704, 21.855], [6.432, 2.556, 19.014], [4.239, 0.703, 23.336], [6.618, 8.582, 14.018], [2.437, 5.934, 14.016], [0.424, 7.514, 19.521], [9.442, 2.454, 21.363], [8.475, 9.416, 15.733], [1.474, 5.953, 21.562], [5.603, 0.704, 21.857], [4.786, 6.042, 19.024], [9.456, 5.64, 17.966], [5.966, 0.743, 19.766], [10.546, 0.667, 19.822], [4.188, 9.458, 21.375], [5.958, 4.287, 15.256], [9.429, 4.653, 15.012], [8.264, 10.445, 18.4], [10.862, 4.314, 19.76], [6.718, 9.455, 21.561], [5.606, 4.203, 21.854], [2.919, 10.448, 14.14], [4.23, 6.693, 17.34], [6.72, 2.452, 21.568], [1.226, 4.29, 16.806], [10.861, 7.704, 21.843], [6.607, 9.417, 19.068], [9.493, 7.707, 23.313], [7.049, 0.702, 23.379], [8.195, 9.456, 22.946], [9.446, 5.956, 21.36], [0.816, 5.25, 15.115], [1.795, 4.204, 23.381], [9.491, 0.707, 23.323], [4.192, 2.451, 21.374], [1.634, 2.313, 18.469], [1.03, 2.219, 16.394], [10.775, 9.798, 17.455], [8.197, 2.453, 22.95], [10.857, 0.707, 21.848], [4.24, 4.2, 23.33], [8.498, 0.835, 16.318], [10.028, 2.554, 19.274], [6.72, 5.955, 21.56], [7.05, 4.208, 23.376], [1.798, 7.702, 23.376], [5.515, 7.757, 19.771], [9.49, 4.206, 23.316], [0.969, 5.802, 18.371], [4.192, 5.95, 21.374], [3.236, 3.061, 19.315], [1.474, 2.455, 21.566], [7.051, 7.706, 23.374], [10.111, 1.329, 15.202], [5.778, 9.553, 17.368], [0.942, 6.76, 16.528], [8.202, 7.993, 19.323], [2.845, 7.427, 12.73], [5.101, 8.116, 15.992], [5.848, 10.034, 12.522], [1.185, 8.739, 16.058], [9.203, 7.556, 14.071], [4.93, 4.756, 13.444], [2.109, 1.315, 12.935], [9.193, 2.711, 13.606], [7.278, 6.996, 15.869], [7.722, 4.896, 16.4], [5.317, 2.148, 15.665], [6.7, 5.665, 18.387], [10.182, 4.12, 12.17], [1.203, 3.286, 14.463], [4.521, 2.522, 17.978], [0.924, 9.045, 13.925], [1.047, 5.46, 10.365]]}, "run_times": ["melt and quench of 2 cells with the learned potential PET-MAD, 64 runs (164 atoms): 2,525 to 8,018 s each on 4 vCPUs (AMD EPYC, Intel Xeon).", "r²SCAN relaxation in VASP, 128 runs (164 atoms): 1,011 to 12,956 s each on 16 vCPUs (AMD EPYC, Intel Xeon).", "HSE06 single point in VASP, 4 runs (164 atoms): 1,352 to 2,880 s each on 16 vCPUs (AMD EPYC)."]}